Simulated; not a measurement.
{"formula": "V2O3(SeO4)2", "space_group": "C2/c", "property": "point defect", "of": {"defect": "Ti on V's site"}, "method": {"name": "HSE06 supercell at one k-point, with the atoms held where r²SCAN left them after a search in PBEsol, and corrected for its size", "program": "VASP 6.6.1, with our DFT code for the band gap and the permittivities, and pydefect 0.10.1 for the correction"}, "notes": ["Charges from +3 to −1 were calculated, in a supercell of 90 atoms whose images lie 9.8 Å apart. There, at one mean-value k-point, away from Γ, VASP relaxed 16 defect structures with PBEsol, and then, with r²SCAN, the best at each charge that the defect held. A relaxation stops, often at its first step in the second functional, once it is predicted to gain under 4 meV more in the first or 8 meV in the second, and that gain is counted. One that runs out of steps may have up to 50 meV left. The size correction (after Kumagai and Oba) uses a static permittivity of 7.6 to 17.9 by axis.", "VASP then ran HSE06 on five of the defect's structures and on the perfect cell, with the atoms held. Those are the states that were stable in r²SCAN or might become so, with any other spin that lay lowest in PBEsol but that neither of the two could hold, and the hybrid hasn't tested any other charge. The valence-band top is the perfect cell's highest level, moved by r²SCAN's step from its k-point to the true top, and the gap of 3.7 eV is HSE06's by our DFT code.", "This Ti has no valence electron left to give once the defect's charge is −1, so at +1 and +3 the further holes are on the host's atoms. Only the nearest neighbours are listed, so longer bonds may be left out.", "The remaining notes are on the crystal's structure and ground state.", "In our tests on thirteen oxides of pentavalent V, the gap in r²SCAN was from 13% narrower than the measured one to 30% wider, and more often wider."], "caution": "Some of these results are doubtful; see the notes after them.", "values": {"host_band_gap_eV": 3.74, "stable_charges": [3, 2, 1, -1], "transition_levels": [{"charges": "+3/+2", "above_valence_band_eV": 0.02, "below_conduction_band_eV": 3.71}, {"charges": "+2/+1", "above_valence_band_eV": 1.86, "below_conduction_band_eV": 1.88}, {"charges": "+1/-1", "above_valence_band_eV": 2.03, "below_conduction_band_eV": 1.7}]}, "structure": {"cell": {"a": 15.398, "b": 5.567, "c": 9.815, "beta": 111.54}, "sites": [["V", "8f", 0.1214, 0.0863, 0.2933], ["Se", "8f", 0.1467, 0.3647, 0.5995], ["O", "4e", 0, 0.1123, 0.25], ["O", "8f", 0.0909, 0.4059, 0.1254], ["O", "8f", 0.0956, 0.1095, 0.6181], ["O", "8f", 0.1474, 0.3634, 0.4306], ["O", "8f", 0.1514, 0.1157, 0.9113], ["O", "8f", 0.2445, 0.151, 0.2805]], "relaxed_in": "r²SCAN", "starting_structure": "a calculated one from the Materials Project"}, "ground_state": {"method": "r²SCAN", "program": "our DFT code", "energy_above_hull_meV_per_atom": 28, "magnetic_order": "none"}, "notes_on_the_results": {"notes": ["As the Fermi level rises through the gap, the defect's charge goes from +3 to +2, then +1, then −1. (+3/+2) lies 0.02 eV above the valence-band top and 3.71 eV below the conduction-band bottom. (+2/+1) lies 1.86 eV above the valence-band top and 1.88 eV below the conduction-band bottom. (+1/−1) lies 2.03 eV above the valence-band top and 1.70 eV below the conduction-band bottom. It takes more than one electron at once (negative U), and there the charge 0 lies 0.18 eV higher.", "Counting from the valence-band top, the study from r²SCAN's energies, in the same gap, has (+3/+2) at 0.08 eV; (+2/+1) at 1.85 eV; (+1/−1) at 1.98 eV.", "At a charge of −1, it has 2 O at 1.63 to 1.91 Å, where V had 2 O at 1.56 to 1.76 Å. At a charge of +1, it has 6 O at 1.85 to 2.00 Å, where V had 5 O at 1.56 to 1.99 Å, and lies 0.4 Å off the site, and one O atom has moved 1.3 Å off its site, and two O have formed a bond of 1.46 Å. At a charge of +2, with one unpaired electron and 88% of the atoms' spin on two O, it has 6 O at 1.83 to 2.06 Å, where V had 5 O at 1.56 to 1.99 Å, and lies 0.6 Å off the site, and one O atom has moved 1.4 Å off its site, and two O have formed a bond of 1.34 Å. At a charge of +3, it has 5 O at 1.82 to 1.99 Å, where V had 5 O at 1.56 to 1.99 Å (of which 1 O is now 2.36 Å away), and lies 0.6 Å off the site, and one O atom has moved 1.4 Å off its site, and two O have formed a bond of 1.44 Å.", "At a charge of +2, HSE06 leaves a force of 1.4 eV/Å, net of any in the perfect cell, on an atom, so that state might gain up to some tenths of an eV by relaxing.", "Where Ti has a partly filled d or f shell, its levels are less sure, since its structures and spins come from semilocal functionals, and a hybrid too can misplace such a shell. That near the valence-band top, and at so high a charge, (+3/+2) may not lie in the gap at all, given the error of the correction for the cell's size.", "In the study in r²SCAN, the last hole at a charge of +3 is bound hardly more deeply, if at all, than one that traps itself in the perfect crystal, which gains 0.67 eV with its self-interaction avoided. So it may belong or pass to the host, and that charge may not be stable. In such a compound of V, HSE06's gap may be too wide as well as too narrow, and the levels' depths err with it."], "on_the_method": {"known_error": "Only two deep acceptors' levels were checked, which were 0.06 and 0.13 eV deeper than measured."}}, "run_times": {"this_property": ["Our DFT code, r²SCAN single point (30 atoms, 30 k-points): 16 s on 4 vCPUs (Intel Xeon Platinum 8488C).", "Our DFT code, HSE06 single point with band energies (30 atoms, 30 k-points, bands at 2 k-points): 4.3 min on 16 vCPUs (AMD EPYC).", "Our DFT code, r²SCAN single point with band energies (30 atoms, 60 k-points, bands at 4 k-points): 10 s on 16 vCPUs (AMD EPYC).", "Our DFT code, r²SCAN DFPT Γ-point phonons, permittivity and Born charges with their ground state (30 atoms, 36 k-points, further k-points of its own for the field's response): 6 s on one H100 GPU.", "pydefect, finite-size charge corrections, 21 runs: 2 to 4 s each on 4 vCPUs, summing to 49 s.", "Its runs, timed or not, include those on the perfect crystal, and the semilocal search for the defect's structures."]}}